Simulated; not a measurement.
{"formula": "YNi4Au", "space_group": "F-43m", "property": "Bader charges", "method": {"name": "r²SCAN, with Bader's analysis of the density", "program": "our DFT code", "known_error": "In our tests on over 100 crystals, our DFT code's and VASP's mean charges of an element differed by 0.01 e in the median, and by about 0.3 e at most, in perchlorates, where our DFT code's match a calculation with all the electrons."}, "notes": ["A Bader charge is not an oxidation state: in a salt it's usually smaller, and in an alloy it also counts how the atoms share the space.", "Our own script averages the atoms' charges, and gives any maximum of the density on a bond between two like atoms of a non-metal or metalloid to those atoms.", "Electrons between the atoms, as in an electride, count as an atom's unless the density has a maximum there.", "The values leave out spin–orbit coupling."], "caution": "The crystal's structure or ground state is in some doubt; see the notes after the results.", "structure": {"cell": {"a": 6.924}, "sites": [["Y", "4a", 0, 0, 0], ["Ni", "16e", 0.624, 0.624, 0.624], ["Au", "4c", 0.25, 0.25, 0.25]], "relaxed_in": "r²SCAN", "starting_structure": "a calculated one, made by putting other elements into a structure from the Materials Project or the Crystallography Open Database and relaxing it with the learned potential PET-OMat"}, "values": {"mean_charges_e": {"Y": 1.69, "Ni": -0.24, "Au": -0.72}, "mean_basin_volumes_Å3": {"Y": 13.0, "Ni": 12.5, "Au": 20.1}}, "ground_state": {"method": "r²SCAN", "program": "our DFT code", "energy_above_hull_meV_per_atom": 32, "magnetic_order": "ferromagnetic"}, "notes_on_the_results": {"notes": ["The remaining notes are on the crystal's structure and ground state.", "DFT often gives a metal weak moments that the real one lacks, so this one's may not be real."]}, "run_times": {"this_property": ["Our DFT code, r²SCAN single point with Bader charges (6 atoms, 10×10×10 k-mesh, spin-polarised): 78 s on 4 vCPUs (Intel Xeon)."]}}